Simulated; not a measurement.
{"formula": "Li4Co3O7", "space_group": "P-1", "property": "orbital make-up of the electronic states", "method": {"name": "r²SCAN+U (U = 2.3 eV on Co), with Löwdin's projections of the states", "program": "our DFT code", "known_error": "In our tests on eleven compounds of Cr to Ni, VASP's U, which acts on other orbitals than our DFT code's, gave the d states 1 to 9 points more of the valence edge, in one made the lowest empty state another band's, and moved the d states' centre up by up to 0.4 eV and the anion's p down by up to 0.6 in the five where those were compared, while another choice of orbitals often changes a share by 10 to 60% of itself."}, "notes": ["Our DFT code projects the states on free atoms' orbitals, made orthogonal by Löwdin's method, and our own script averages over energy, so counts and shares are approximate.", "A shell's centre is the mean energy of the middle 80% of its filled states, over all its element's atoms, and its marks are the means around their 10% and 90% points. Its count includes its share of the bonds, so a formally empty shell has one too.", "What a shell has below the lowest energy that is counted, as in the 2s bands of N, O and F, is left out, so its count can be short.", "Energies are from the valence-band top, and states are counted down to −12 eV. A shell may have gaps between its marks, so its centre is a mean and needn't be a level. Weight in a distant band can pull a mark far out, and the centre too.", "The U lowers the filled states of the shell that it acts on and raises the empty ones, so these figures depend on its size.", "The shares of the highest filled and the lowest empty state are means over any states that are degenerate with them. Those within 0.3 eV can differ, since a flatter band nearby can outweigh that state.", "The rest of the states lies in shells that aren't named, such as most elements' outer s, or in no orbital, as between the atoms. Most metals' empty p shells aren't projected on, so their neighbours' counts and shares take in part of that weight.", "The remaining notes are on the crystal's structure and ground state.", "In our tests on oxides, the gap in r²SCAN with a U missed measured ones by 0.5 eV on average, and was about as often too wide as too narrow.", "r²SCAN+U can choose the wrong magnetic order, or give one to a crystal that really has none."], "caution": "The crystal's structure or ground state is in some doubt; see the notes after the results.", "values": {"filled_shells": {"Co 3d": {"electrons_per_atom": 7.1, "centre_eV": -2.65, "lower_mark_eV": -5.7, "upper_mark_eV": -0.5}, "O 2p": {"electrons_per_atom": 5.1, "centre_eV": -3.25, "lower_mark_eV": -5.7, "upper_mark_eV": -0.8}}, "shares_within_0.3_eV_of_the_valence_band_top_percent": {"O 2p": 51, "Co 3d": 47, "the rest": 2}, "shares_within_0.3_eV_of_the_conduction_band_bottom_percent": {"Co 3d": 78, "O 2p": 21, "the rest": 2}, "shares_of_the_highest_filled_state_percent": {"O 2p": 52, "Co 3d": 47, "the rest": 2}, "shares_of_the_lowest_empty_state_percent": {"Co 3d": 77, "O 2p": 21, "the rest": 2}}, "structure": {"cell": {"a": 4.856, "b": 5.67, "c": 8.485, "alpha": 90.92, "beta": 95.73, "gamma": 106.51}, "sites": [["Li", "1a", 0, 0, 0], ["Li", "1c", 0, 0.5, 0], ["Li", "2i", 0.1422, 0.2915, 0.2848], ["Li", "2i", 0.2829, 0.5713, 0.5742], ["Li", "2i", 0.416, 0.8495, 0.8591], ["Co", "2i", 0.1426, 0.7853, 0.2848], ["Co", "2i", 0.2862, 0.0712, 0.5715], ["Co", "2i", 0.4345, 0.3594, 0.859], ["O", "2i", 0.0059, 0.7731, 0.4916], ["O", "2i", 0.1479, 0.51, 0.7863], ["O", "2i", 0.1519, 0.0604, 0.7794], ["O", "2i", 0.3013, 0.8119, 0.0885], ["O", "2i", 0.3162, 0.3426, 0.067], ["O", "2i", 0.4211, 0.0859, 0.3683], ["O", "2i", 0.4326, 0.6281, 0.3472]], "relaxed_in": "r²SCAN+U (U = 2.3 eV on Co)", "starting_structure": "a calculated one from the Alexandria database"}, "ground_state": {"method": "r²SCAN+U", "program": "our DFT code", "energy_above_hull_meV_per_atom": 7, "magnetic_order": "antiferromagnetic"}, "notes_on_the_results": {"notes": ["The remaining notes are on the crystal's structure and ground state.", "The electrons with a U may settle in several states, and this is the lowest that a search found in this cell."]}, "run_times": {"this_property": ["Our DFT code, r²SCAN+U single point with density of states (56 atoms, 54 k-points, 420-point k-mesh for the density of states, spin-polarised): 16 min on 16 vCPUs (Intel Xeon)."]}}